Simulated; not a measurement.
{"formula": "Sr4MnRuO8", "space_group": "P4/mmm", "property": "band gap", "method": {"name": "HSE06, without phonons or spin–orbit coupling", "program": "dft", "known_error": "In our tests HSE06 left no gap in two magnets that are measured to have one of about 1 eV or more."}, "notes": ["The calculation keeps the crystal's symmetry, so it could miss a gap that needs orbitals or charges to order, or atoms to pair.", "Spin–orbit coupling, which is left out, can open a gap in a partly filled 4d or 5d shell.", "An atomic sphere holds only a third to three quarters of a 4d or 5d ion's spin.", "The remaining notes are on the crystal's structure and ground state.", "r²SCAN+U can choose the wrong magnetic order, or give one to a crystal that really has none."], "caution": "The crystal's structure or ground state is in some doubt; see the notes after the results.", "values": {"band_gap_eV": 0.0, "sizes_of_the_largest_moments_within_atomic_spheres_μB": {"Mn": 2.88, "Ru": 1.18, "O": 0.2}}, "structure": {"cell": {"a": 3.861, "c": 12.551}, "sites": [["Sr", "2g", 0, 0, 0.3485], ["Sr", "2h", 0.5, 0.5, 0.1385], ["Mn", "1a", 0, 0, 0], ["Ru", "1d", 0.5, 0.5, 0.5], ["O", "2e", 0, 0.5, 0.5], ["O", "2f", 0, 0.5, 0], ["O", "2g", 0, 0, 0.156], ["O", "2h", 0.5, 0.5, 0.3388]], "relaxed_in": "r²SCAN+U (U = 1.7 eV on Mn)", "starting_structure": "a calculated one from the Materials Project"}, "ground_state": {"method": "r²SCAN+U", "program": "dft", "energy_above_hull_meV_per_atom": 11, "band_gap_eV": 0.0, "magnetic_order": "antiferromagnetic"}, "notes_on_the_results": {"notes": ["The remaining notes are on the crystal's structure and ground state.", "The crystal lies 11 meV per atom above another structure of this formula, one from the Materials Project in space group Cmmm.", "In its magnetic order, a distortion strains the crystal by up to 0.8%, which is averaged out in the structure that is given.", "The crystal comes out as a metal with its U, which suits insulators: a U favours moments, and an order of charges or orbitals that would open a gap can be missed.", "The ground state leaves out spin–orbit coupling, which is strong on Ru, and can change or remove the moments, and with them the order and any gap."]}, "run_times": {"this_property": ["HSE06 single point with band energies, 2 runs (28 atoms, 48 k-points, bands at 2 k-points, spin-polarised): 83 s to 2.1 min each on 32 vCPUs (AMD EPYC).", "PBEsol+U single point, 6 runs (28 atoms, 8 k-points, spin-polarised): 12 to 19 s each on 4 vCPUs (AMD EPYC), summing to 94 s.", "PBEsol+U search for the lowest filling of the orbitals (28 atoms, 8 k-points, spin-polarised, light settings): 5.5 min on 4 vCPUs (AMD EPYC).", "Together these used 2.3 vCPU-hours."]}}